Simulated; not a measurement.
{"formula": "LaAg3S3", "space_group": "R-3", "property": "Seebeck coefficient against doping and temperature", "of": {"carriers": "holes"}, "method": {"name": "Boltzmann equation at a constant relaxation time, on HSE06's bands with spin–orbit coupling, as our own script fitted them to its levels and r²SCAN's", "program": "The DFT code and BoltzTraP2 26.3.1", "known_error": "In our only tests with gaps over 1 eV in r²SCAN, on three oxides and TiCoSb, whose gaps reach 2.2 eV, it fell short of all 14 measured coefficients, typically by a third."}, "notes": ["BoltzTraP2 interpolated the bands from 146 k-points that symmetry leaves distinct, and misses further points near the edges by about 3 meV.", "Each mass is that of one parabolic band with as many holes and the same conductivity or Seebeck coefficient.", "The values without an axis are for grains of all orientations side by side.", "While one sign of carrier conducts, the coefficient depends on how the relaxation time changes with energy, and not on its length. The second set of values has scattering in proportion to the density of states, which in doped crystals missed measurements by more, nearly always falling short, and sometimes had the wrong sign.", "The highest power factor is sought among the dopings of 10¹⁷ to 10²¹ per cm³ that give the coefficient the carriers' own sign, and leave the Fermi level within 0.5 eV of the gap.", "Doping only moves the Fermi level in the static crystal's bands, which is crude at 10²¹ per cm³. Phonon drag and polarons are left out, and whether the crystal can be so doped or so heated isn't calculated.", "The remaining notes are on the crystal's structure and ground state.", "r²SCAN puts Cu's and Ag's filled d levels too high, so such a compound's gap is typically 0.6 to 1.1 eV too narrow, and can close."], "structure": {"cell": {"a": 7.349, "c": 20.6}, "sites": [["Ag", "18f", 0.0022, 0.3215, 0.1234], ["La", "6c", 0, 0, 0.3337], ["S", "18f", 0.0016, 0.348, 0.9212]], "relaxed_in": "r²SCAN", "starting_structure": "a calculated one from the Alexandria database"}, "values": {"net_doping_per_cm3": [1e+18, 1e+19, 1e+20, 1e+21], "seebeck_coefficient_microvolt_per_K": {"300 K": [634, 437, 252, 98], "600 K": [730, 532, 336, 147], "900 K": [769, 570, 372, 176]}, "seebeck_coefficient_with_scattering_by_density_of_states_microvolt_per_K": {"300 K": [508, 314, 148, 64], "600 K": [648, 450, 259, 97], "900 K": [708, 510, 314, 128]}, "seebeck_coefficient_by_axis_microvolt_per_K": {"a": {"300 K": [623, 426, 242, 96], "600 K": [726, 528, 332, 146], "900 K": [767, 569, 371, 176]}, "c": {"300 K": [667, 470, 280, 102], "600 K": [741, 543, 345, 148], "900 K": [772, 574, 375, 176]}}, "conductivity_over_relaxation_time_1e18_per_ohm_m_s": {"300 K": [0.025, 0.24, 2.4, 21], "600 K": [0.02, 0.2, 2.0, 18], "900 K": [0.016, 0.16, 1.6, 14]}, "conductivity_over_relaxation_time_by_axis_1e18_per_ohm_m_s": {"a": {"300 K": [0.028, 0.27, 2.6, 21], "600 K": [0.021, 0.21, 2.1, 18], "900 K": [0.016, 0.16, 1.6, 14]}, "c": {"300 K": [0.019, 0.19, 1.9, 20], "600 K": [0.018, 0.18, 1.8, 17], "900 K": [0.015, 0.15, 1.5, 13]}}, "fermi_level_below_the_valence_band_top_eV": {"300 K": [-0.11, -0.05, 0.02, 0.11], "600 K": [-0.3, -0.18, -0.06, 0.09], "900 K": [-0.51, -0.34, -0.15, 0.04]}, "conductivity_mass_in_electron_masses": {"300 K": [1.1, 1.1, 1.2, 1.4], "600 K": [1.4, 1.4, 1.4, 1.6], "900 K": [1.8, 1.8, 1.8, 2.0]}, "seebeck_mass_in_electron_masses": {"300 K": [3.0, 3.0, 3.2, 3.5], "600 K": [3.1, 3.1, 3.1, 3.0], "900 K": [2.8, 2.8, 2.8, 2.6]}, "highest_power_factor_over_relaxation_time_1e10_W_per_m_K2_s": {"300 K": 22, "600 K": 40, "900 K": 44}, "doping_at_that_power_factor_per_cm3": {"300 K": 5e+20, "600 K": 7e+20, "900 K": 9e+20}, "seebeck_coefficient_at_that_power_factor_microvolt_per_K": {"300 K": 137, "600 K": 174, "900 K": 189}, "gap_of_these_bands_eV": 2.23}, "ground_state": {"method": "r²SCAN", "program": "dft", "energy_above_hull_meV_per_atom": 37, "magnetic_order": "none"}, "notes_on_the_results": {"notes": ["The bands are r²SCAN's, corrected by a fit to HSE06's own levels at 34 k-points. Near the edges the fit misses a point that is left out of it by about 5 meV, on average.", "The bands have a gap of 2.23 eV, against a gap of 1.65 eV in r²SCAN with spin–orbit coupling. HSE06 places f bands only roughly, so these results would be unreliable if the narrow f bands of La lay near a band edge, which this calculation doesn't tell.", "Within 0.3 eV of their top, the valence bands have maxima at Γ (one valley) and at Γ (one valley, 0.02 eV lower)."]}, "run_times": {"this_property": ["r²SCAN+SOC single point with band energies, 6 runs (14 atoms, 3×3×3 k-mesh): from 10 s (bands at 4 k-points) to 79 s (bands at 76 k-points) on 16 vCPUs, summing to 2.7 min.", "Gaussian-process model of a hybrid's correction to the bands, 3 runs: 1 s each on 4 vCPUs (AMD EPYC), summing to 3 s.", "HSE06+SOC single point with band energies, 3 runs (14 atoms, 16 k-points, light settings): from 64 s (bands at 9 k-points) to 3.6 min (bands at 12 k-points) on 32 vCPUs, summing to 7.8 min.", "BoltzTraP2, band interpolation and Boltzmann transport (14 atoms, 10 bands, 146 irreducible k-points): 4 s on 4 vCPUs (AMD EPYC).", "BoltzTraP2, band interpolation and search for valleys (14 atoms, 10 bands, 146 irreducible k-points): 3 s on 4 vCPUs (AMD EPYC).", "Together these used 4.9 vCPU-hours."]}}